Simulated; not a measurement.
{"formula": "Mg14CoFeO16", "space_group": "P4/mmm", "property": "electronic permittivity and Born charges", "method": {"name": "HSE06 perturbation theory, with the ions held, on the structure from r²SCAN+U (U = 2.3 eV on Co and 2.5 eV on Fe), in its magnetic order and averaged over that order's domains", "program": "dft", "known_error": "In our tests of HSE06 on 15 magnetic insulators, beside four in which it gave no value or didn't finish, the electronic permittivity was typically 6% from the measured one, and no crystal's mean error was much over 10%, except in two compounds of Eu, whose values were 20 and 51% too high."}, "notes": ["The indices and the reflectance, at normal incidence, hold well below the gap and above the vibrations, and the polarisability is by Clausius and Mossotti's relation. A single permittivity is a mean over directions, and the single index and the reflectance follow from the mean electronic permittivity. The principal indices are listed lowest first, and the birefringence is their spread.", "Tensors have x along a and y in the plane of a and b, and a Born tensor is that of the atom at its site's listed position, with a row for each direction of the field. An element's sites are numbered in the structure's order.", "The structure's stability wasn't tested in HSE06.", "The remaining notes are on the crystal's structure and ground state.", "In our tests on oxides, the gap in r²SCAN with a U missed measured ones by 0.5 eV on average, and was about as often too wide as too narrow.", "r²SCAN+U can choose the wrong magnetic order, or give one to a crystal that really has none."], "caution": "The crystal's structure or ground state is in some doubt; see the notes after the results.", "structure": {"cell": {"a": 8.451, "c": 4.203}, "sites": [["Mg", "2e", 0, 0.5, 0.5], ["Mg", "4k", 0.25, 0.25, 0.5], ["Mg", "4l", 0.2495, 0, 0], ["Mg", "4n", 0.2473, 0.5, 0], ["Co", "1b", 0, 0, 0.5], ["Fe", "1d", 0.5, 0.5, 0.5], ["O", "1a", 0, 0, 0], ["O", "1c", 0.5, 0.5, 0], ["O", "2f", 0, 0.5, 0], ["O", "4j", 0.2502, 0.2502, 0], ["O", "4m", 0.2523, 0, 0.5], ["O", "4o", 0.2441, 0.5, 0.5]], "relaxed_in": "r²SCAN+U (U = 2.3 eV on Co and 2.5 eV on Fe)", "starting_structure": "a calculated one from the Materials Project"}, "values": {"electronic_permittivity": 3.19, "refractive_index": 1.79, "principal_refractive_indices": [1.78, 1.78, 1.797], "birefringence": 0.018, "reflectance_below_the_gap": 0.08, "electronic_polarisability_Å3_per_formula_unit": 30.2, "electronic_permittivity_tensor": [[3.17, 0, 0], [0, 3.17, 0], [0, 0, 3.23]], "born_charges_e": [{"site": "Mg1", "mean": 2.09, "tensor": [[2.12, 0, 0], [0, 2.16, 0], [0, 0, 1.98]]}, {"site": "Mg2", "mean": 2.01, "tensor": [[2.03, 0.15, 0], [0.15, 2.03, 0], [0, 0, 1.99]]}, {"site": "Mg3", "mean": 2.01, "tensor": [[2.02, 0, 0], [0, 2.0, 0], [0, 0, 2.02]]}, {"site": "Mg4", "mean": 2.01, "tensor": [[2.02, 0, 0], [0, 1.99, 0], [0, 0, 2.01]]}, {"site": "Co", "mean": 2.02, "tensor": [[1.96, 0, 0], [0, 1.96, 0], [0, 0, 2.13]]}, {"site": "Fe", "mean": 2.12, "tensor": [[1.91, 0, 0], [0, 1.91, 0], [0, 0, 2.53]]}, {"site": "O1", "mean": -2.03, "tensor": [[-1.76, 0, 0], [0, -1.76, 0], [0, 0, -2.56]]}, {"site": "O2", "mean": -2.11, "tensor": [[-1.82, 0, 0], [0, -1.82, 0], [0, 0, -2.71]]}, {"site": "O3", "mean": -2.05, "tensor": [[-2.07, 0, 0], [0, -2.08, 0], [0, 0, -2.0]]}, {"site": "O4", "mean": -1.99, "tensor": [[-1.99, -0.06, 0], [-0.06, -1.99, 0], [0, 0, -1.99]]}, {"site": "O5", "mean": -2.03, "tensor": [[-2.26, 0, 0], [0, -1.92, 0], [0, 0, -1.91]]}, {"site": "O6", "mean": -2.03, "tensor": [[-2.24, 0, 0], [0, -1.89, 0], [0, 0, -1.96]]}]}, "ground_state": {"method": "r²SCAN+U", "program": "dft", "energy_above_hull_meV_per_atom": 11, "magnetic_order": "antiferromagnetic"}, "notes_on_the_results": {"notes": ["The remaining notes are on the crystal's structure and ground state.", "The lowest calculated mixture of competing phases rests on the fitted energy of Co, with which that metal's compounds are usually off by 0.1 eV for each of its atoms, and seldom by over 0.3. Alloys and other metal-rich compounds of Co are left out in r²SCAN+U, and one of them might lower the mixture."]}, "run_times": {"this_property": ["HSE06 single point (64 atoms, 12 k-points, spin-polarised): 3.9 h on 16 vCPUs (Intel Xeon).", "HSE06 DFPT permittivity and Born charges with their ground state (64 atoms, 12 k-points, further k-points of its own for the field's response, spin-polarised): 66 min on 32 vCPUs (Intel Xeon).", "Together these used 97 vCPU-hours."]}}